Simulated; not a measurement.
{"formula": "C9H11Cl3N2O5", "space_group": "P-1", "property": "relaxed structure and formation energy", "method": {"name": "r²SCAN+rVV10", "program": "dft", "known_error": "On molecular and organic crystals with hydrogen in our tests, none with a Hubbard U, it put 14 formation energies 0.1 eV per atom below their measured enthalpies, and made volumes 5% too small, on average. Its competing phases and elements may have used any of our builds. Put on one zero, their energies agreed within 0.13 meV per atom in nine of ten, but about one magnetic run in fifty ended in another state."}, "notes": ["The hull is built from a list of measured and predicted phases of these elements, in the same method. Most of those were relaxed by a learned potential and then loosely by DFT, which in a few left the potential's cell as it was.", "The formation energy leaves out zero-point energy, which matters with so much hydrogen, and in our tests those of compounds rich in N–H bonds lay 0.06 to 0.19 eV per atom below their measured enthalpies.", "The cohesive energy is relative to free atoms, and not to free molecules.", "An organic compound can lie far above the hull and still keep, since its bonds change only over high barriers.", "The groups are judged by their atoms' distances, and leave out bonds to metals.", "A label such as C1 counts that element's sites, in the structure's order.", "The formation energy is relative to graphite, H₂ molecules, O₂ molecules, N₂ molecules and Cl₂ molecules.", "Our list of phases has no other structure of this formula, so none was compared.", "In a crystal of molecules, the gap in r²SCAN+rVV10 was typically 35 to 45% narrower than by G₀W₀ in our tests."], "structure": {"cell": {"a": 6.7, "b": 8.074, "c": 12.219, "alpha": 101.8, "beta": 94.19, "gamma": 96.4}, "sites": [["C", "2i", 0.0943, 0.1788, 0.1716], ["C", "2i", 0.2392, 0.0832, 0.5218], ["C", "2i", 0.2517, 0.2015, 0.0848], ["C", "2i", 0.2587, 0.2453, 0.5893], ["C", "2i", 0.2991, 0.9509, 0.5679], ["C", "2i", 0.337, 0.2775, 0.7019], ["C", "2i", 0.3462, 0.4508, 0.7755], ["C", "2i", 0.3818, 0.9772, 0.6784], ["C", "2i", 0.3993, 0.1407, 0.7434], ["H", "2i", 0.057, 0.6662, 0.0571], ["H", "2i", 0.1616, 0.5055, 0.0693], ["H", "2i", 0.179, 0.0582, 0.4347], ["H", "2i", 0.2136, 0.3504, 0.5547], ["H", "2i", 0.2183, 0.4542, 0.8264], ["H", "2i", 0.3363, 0.5468, 0.7251], ["H", "2i", 0.3838, 0.2219, 0.9149], ["H", "2i", 0.3798, 0.7446, 0.1251], ["H", "2i", 0.4304, 0.8729, 0.7121], ["H", "2i", 0.4813, 0.9419, 0.12], ["H", "2i", 0.5158, 0.5134, 0.1672], ["O", "2i", 0.1559, 0.6249, 0.1036], ["O", "2i", 0.2068, 0.2902, 0.0152], ["O", "2i", 0.2192, 0.7599, 0.3981], ["O", "2i", 0.3124, 0.6611, 0.5432], ["O", "2i", 0.4085, 0.1361, 0.094], ["N", "2i", 0.2756, 0.7787, 0.4982], ["N", "2i", 0.4837, 0.1708, 0.8598], ["Cl", "2i", 0.1068, 0.9857, 0.2182], ["Cl", "2i", 0.1568, 0.3564, 0.2875], ["Cl", "2i", 0.1557, 0.8234, 0.8882]], "relaxed_in": "r²SCAN+rVV10", "before_relaxation": {"source": "a measured one from the Crystallography Open Database", "space_group": "P-1", "cell": {"a": 6.981, "b": 8.361, "c": 12.229, "alpha": 103.74, "beta": 92.29, "gamma": 94.77}, "sites": [["C", "2i", 0.0874, 0.1815, 0.1751], ["C", "2i", 0.2439, 0.0675, 0.5308], ["C", "2i", 0.246, 0.1981, 0.0892], ["C", "2i", 0.2669, 0.2263, 0.5966], ["C", "2i", 0.3043, 0.9434, 0.5756], ["C", "2i", 0.3474, 0.263, 0.7063], ["C", "2i", 0.3685, 0.437, 0.7775], ["C", "2i", 0.3885, 0.973, 0.6839], ["C", "2i", 0.4079, 0.133, 0.7467], ["H", "2i", 0.062, 0.656, 0.062], ["H", "2i", 0.158, 0.5142, 0.076], ["H", "2i", 0.1886, 0.0446, 0.4577], ["H", "2i", 0.2275, 0.3116, 0.5668], ["H", "2i", 0.3025, 0.4413, 0.8454], ["H", "2i", 0.314, 0.5084, 0.7363], ["H", "2i", 0.405, 0.204, 0.91], ["H", "2i", 0.406, 0.76, 0.129], ["H", "2i", 0.4301, 0.8876, 0.7128], ["H", "2i", 0.471, 0.928, 0.125], ["H", "2i", 0.4974, 0.5275, 0.2036], ["O", "2i", 0.1684, 0.6276, 0.0972], ["O", "2i", 0.2077, 0.2828, 0.0209], ["O", "2i", 0.212, 0.7489, 0.4085], ["O", "2i", 0.3251, 0.6636, 0.5495], ["O", "2i", 0.3938, 0.1314, 0.0979], ["N", "2i", 0.2787, 0.7733, 0.507], ["N", "2i", 0.4922, 0.165, 0.8618], ["Cl", "2i", 0.0976, 0.9967, 0.2204], ["Cl", "2i", 0.1339, 0.3522, 0.2915], ["Cl", "2i", 0.1464, 0.8207, 0.8858]]}}, "values": {"formation_energy_eV_per_atom": -0.378, "energy_above_hull_meV_per_atom": 343, "cohesive_energy_eV_per_atom": 4.47, "band_gap_eV": 2.96, "gap_is_direct": true, "least_direct_gap_eV": 2.96, "density_g_per_cm3": 1.73, "volume_Å3_per_atom": 10.66, "magnetic_order": "none", "covalent_groups_of_non_metals_per_formula_unit": {"C2Cl3O2": 1, "C7H9N2O2": 1, "H2O": 1}, "dimensions_of_bonding": 0, "is_polar": false, "nearest_neighbours_Å": {"H–O": 0.97, "H–N": 1.04, "C–H": 1.08, "O–N": 1.23, "C–O": 1.24, "C–C": 1.38, "C–Cl": 1.77}, "neighbours": {"C1": "1 C at 1.57 Å and 3 Cl (2 at 1.77 and 1 at 1.78 Å)", "C2, C4 and C8": "1 H at 1.08 Å and 2 C at 1.38 to 1.40 Å (C–C–C 118 to 121°)", "C3": "2 O at 1.24 and 1.26 Å (127° apart) and 1 C at 1.57 Å", "C5 and C9": "2 C at 1.38 to 1.40 Å and 1 N at 1.45 to 1.46 Å", "C6": "3 C (2 at 1.40 and 1 at 1.49 Å)", "C7": "3 H (2 at 1.09 and 1 at 1.10 Å) and 1 C at 1.49 Å", "H1": "1 O at 0.97 Å, facing 1 O at 2.02 Å (O–H···O 162°)", "H2": "1 O at 0.98 Å, facing 1 O at 1.80 Å (O–H···O 172°)", "H3, H4, H5, H6, H9 and H11": "1 C at 1.08 to 1.10 Å", "H7 and H10": "1 N at 1.04 Å, facing 1 O at 1.77 to 1.81 Å (N–H···O 174 to 175°)", "H8": "1 N at 1.06 Å, facing 1 O at 1.66 Å (N–H···O 176°)", "O1": "2 H at 0.97 and 0.98 Å (107° apart)", "O2 and O5": "1 C at 1.24 to 1.26 Å", "O3 and O4": "1 N at 1.23 Å", "N1": "2 O at 1.23 Å (124° apart) and 1 C at 1.46 Å", "N2": "3 H (2 at 1.04 and 1 at 1.06 Å) and 1 C at 1.45 Å", "Cl1, Cl2 and Cl3": "1 C at 1.77 to 1.78 Å"}, "lowest_mixture_of_other_formulas": [{"formula": "NH4Cl", "space_group": "P-43m", "share_of_atoms": 0.4, "formation_energy_eV_per_atom": -0.706, "structure_is_from": "the Materials Project"}, {"formula": "C", "share_of_atoms": 0.233}, {"formula": "CO2", "space_group": "Pa-3", "share_of_atoms": 0.2, "formation_energy_eV_per_atom": -1.384, "structure_is_from": "the Materials Project"}, {"formula": "(H3O)Cl", "space_group": "R3m", "share_of_atoms": 0.167, "formation_energy_eV_per_atom": -0.969, "structure_is_from": "the Materials Project"}], "energy_above_that_mixture_meV_per_atom": 343}, "measured": ["Measured at 295 K: a = 6.981 Å, b = 8.361 Å, c = 12.229 Å, α = 103.74°, β = 92.29° and γ = 94.77° (Acta Crystallographica C, 2009; COD 2017196). The relaxed volume is 7.2% smaller. In the measured cell, the relaxed fractional coordinates put every atom but H within 0.22 Å of its measured place, and every H within 0.65 Å. A measured place of H is often rough, above all where it was found with X-rays, which hardly see H and put it too near the atom that it is bonded to."], "notes_on_the_results": {"notes": ["DFT reaches this structure both by itself and after a learned potential has taken the relaxation's first steps. No distortion of lower symmetry was looked for, except any that an order of spins or orbitals brings, so the crystal may be unstable against one.", "Its volume ends 7% smaller than in the measured structure from which it began. The calculation leaves out thermal and zero-point expansion.", "The strongest bonds, judged by their lengths, form separate C₇H₉O₂N₂, C₂O₂Cl₃ and H₂O groups, and the shortest contact between those is H–O at 1.66 Å. Between atoms other than H it is O–N at 2.72 Å.", "No moments survive from a start with parallel spins.", "The band gap is direct, at the zone-boundary point k = (0, 0.5, 0). Here k is in the reciprocal axes of the conventional cell."]}, "run_times": {"relaxation_and_ground_state": ["The learned potential PET-MAD, first guess at the structure, which DFT may not use (60 atoms): 38 s on 4 vCPUs (AMD EPYC).", "r²SCAN+rVV10 single point, 2 runs (60 atoms, 18 k-points, spin-polarised): 18 to 19 s each on 16 vCPUs (AMD EPYC).", "r²SCAN+rVV10 relaxation, 3 runs (60 atoms): from 27 s (72 k-points, 2 steps) to 42 s (12 k-points, 14 steps) on 16 vCPUs (AMD EPYC), summing to 98 s.", "r²SCAN+rVV10 single point with band energies, 3 runs (60 atoms, 18 k-points): from 12 s (bands at 39 k-points) to 30 s (bands at 94 k-points) on 16 vCPUs, summing to 54 s.", "Together these used 53 vCPU-minutes."]}}